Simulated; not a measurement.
{"formula": "C2H8NO2P", "space_group": "P2_1/c", "property": "effective masses", "method": {"name": "r²SCAN+rVV10 without spin–orbit coupling or phonons, as the bare bands' conductivity masses, averaged over each edge's carriers at 300 K", "program": "The DFT code and BoltzTraP2 26.3.1", "known_error": "We have no test on crystals of molecules, whose masses depend strongly on the functional, and whose real carriers often hop as small polarons."}, "notes": ["A carrier's mass is the harmonic mean over directions.", "The distance to the next band is the least at one k-point, among the states within 0.1 eV of the edge.", "Coordinates of k are in the reciprocal axes of the conventional cell.", "The remaining notes are on the crystal's structure and ground state.", "In a crystal of molecules, the gap in r²SCAN+rVV10 was typically 35 to 45% narrower than by G₀W₀ in our tests."], "structure": {"cell": {"a": 5.848, "b": 6.115, "c": 13.043, "beta": 99.69}, "sites": [["C", "4e", 0.1391, 0.2296, 0.1431], ["C", "4e", 0.2828, 0.719, 0.9942], ["H", "4e", 0.1423, 0.0918, 0.6475], ["H", "4e", 0.1808, 0.7538, 0.0553], ["H", "4e", 0.2176, 0.1789, 0.0766], ["H", "4e", 0.2337, 0.2302, 0.3045], ["H", "4e", 0.2527, 0.5235, 0.7511], ["H", "4e", 0.2787, 0.5434, 0.9785], ["H", "4e", 0.4526, 0.1663, 0.2377], ["H", "4e", 0.4622, 0.7291, 0.5199], ["P", "4e", 0.1615, 0.6337, 0.3787], ["O", "4e", 0.1667, 0.1097, 0.8988], ["O", "4e", 0.2707, 0.7061, 0.2862], ["N", "4e", 0.2768, 0.1439, 0.2406]], "relaxed_in": "r²SCAN+rVV10", "starting_structure": "a calculated one from the Materials Project"}, "values": {"electron_mass_mₑ": 0.89, "electron_masses_by_direction_mₑ": {"at 25° from [10−1]": 0.57, "along b": 0.98, "at 17° from [101]": 1.7}, "electron_density_of_states_mass_mₑ": 0.98, "effective_density_of_conduction_states_at_300_K_per_cm3": 2.4e+19, "conduction_bottom_at": "Γ", "distance_to_the_next_conduction_band_eV": 0.23, "hole_mass_mₑ": 2.3, "hole_masses_by_direction_mₑ": {"at 2° from the normal to the bc plane": 1.7, "at 2° from c": 2.6, "along b": 3.1}, "hole_density_of_states_mass_mₑ": 2.2, "effective_density_of_valence_states_at_300_K_per_cm3": 8.2e+19, "valence_top_at": "zone-boundary point k = (0.5, 0, 0)", "distance_to_the_next_valence_band_eV": 0.01}, "ground_state": {"method": "r²SCAN+rVV10", "program": "dft", "energy_above_hull_meV_per_atom": 57, "magnetic_order": "none"}, "run_times": {"this_property": ["r²SCAN+rVV10 single point with band energies, 6 runs (56 atoms, 24 k-points): from 14 s (bands at 39 k-points) to 33 s (bands at 320 k-points) on 16 vCPUs (AMD EPYC), summing to 2.4 min.", "BoltzTraP2, band interpolation and Boltzmann transport (56 atoms, 6 bands, 591 irreducible k-points): 15 s on 4 vCPUs (AMD EPYC).", "Together these used 40 vCPU-minutes."]}}